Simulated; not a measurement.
{"formula": "Zr2TiNi4Sb4", "space_group": "I-42m", "property": "piezoelectric response", "method": {"name": "r²SCAN, from the Berry phases and stresses of strained cells, the Born charges and the vibrations at Γ, at 0 K", "program": "dft", "known_error": "In our tests of r²SCAN on three crystals like wurtzite, d₃₃ was 2 to 20% from the measured one, and a soft crystal's coefficients, or those whose electrons' and atoms' parts largely cancel, can be much further off."}, "notes": ["The coefficients are the independent ones of one domain, in Voigt's notation, with x along a and y in the plane of a and b. e is for a held strain, and d for a free crystal. Both change sign in the inverted crystal.", "The values leave out spin–orbit coupling."], "caution": "The crystal's structure or ground state is in some doubt; see the notes after the results.", "structure": {"cell": {"a": 6.006, "c": 11.909}, "sites": [["Zr", "4d", 0, 0.5, 0.25], ["Ti", "2a", 0, 0, 0], ["Ni", "8i", 0.234, 0.234, 0.1254], ["Sb", "4c", 0, 0.5, 0], ["Sb", "4e", 0, 0, 0.2633]], "relaxed_in": "r²SCAN", "starting_structure": "a calculated one from the Open Quantum Materials Database"}, "values": {"largest_longitudinal_e_C_per_m2": 0.14, "largest_longitudinal_d_pC_per_N": 1.1, "largest_shear_d_pC_per_N": 2.2, "size_of_hydrostatic_d_pC_per_N": 0.0, "largest_longitudinal_g_mV_m_per_N": 5.5, "largest_thickness_coupling_k2_percent": 0.0, "largest_shear_thickness_coupling_k2_percent": 0.1, "largest_clamped_film_e31f_C_per_m2": 0.16, "largest_harvesting_figure_GPa": 0.12, "e_C_per_m2": {"e14": -0.14, "e36": -0.1}, "d_pC_per_N": {"d14": -2.2, "d36": -1.4}, "elastic_constants_GPa": {"C11": 219, "C12": 70.4, "C13": 68.6, "C33": 220, "C44": 62.6, "C66": 69.4}}, "ground_state": {"method": "r²SCAN", "program": "dft", "energy_above_hull_meV_per_atom": 13, "magnetic_order": "none"}, "notes_on_the_results": {"notes": ["The longitudinal e is largest in size along (x, y, z) = (0.58, 0.58, 0.58), at −0.14 C/m². Of that, −0.06 comes from the electrons with the atoms held, and −0.08 from the atoms' shifts, to which the vibration at 214 cm⁻¹ (48% Sb and 41% Ni, by kinetic energy) gives −0.17.", "A plate's most nearly longitudinal thickness vibration has a coupling k² of under 0.1%, however the plate is cut. A shear thickness vibration's k² is up to 0.1%, with the normal along the lattice's [110]. Its motion is along (x, y, z) = (0.00, 0.00, 1.00), with an e of 0.14 C/m² in size and a stiffness at zero field of 62.6 GPa. The static permittivity along that normal is 23.3.", "In a film that its substrate holds in the plane, the transverse coefficient e₃₁,f, which is the charge on its faces for a stretch in the plane, is up to 0.16 C/m² in size, with the film's normal along (x, y, z) = (0.40, 0.82, 0.42). With that normal, e₃₁,f is +0.16 C/m² for a stretch along (x, y, z) = (−0.67, −0.05, 0.74), against +0.03 for one across that. Of the +0.16, +0.08 comes from the electrons with the atoms held, and +0.08 from the atoms' shifts, to which the vibration at 214 cm⁻¹ (48% Sb and 41% Ni, by kinetic energy) gives +0.24. The harvesting figure e₃₁,f²/ε is up to 0.12 GPa, with the normal along (x, y, z) = (0.40, 0.82, 0.42), where the film's relative permittivity is 23.2.", "In size, the largest longitudinal d is 1.1 pC/N, along (x, y, z) = (0.58, 0.58, 0.58). The largest voltage coefficient g of a plate with electrodes on its faces, which is d over the free crystal's permittivity, both along its normal, is 5.5 mV m/N, along (x, y, z) = (0.58, 0.58, 0.58). The largest shear coefficient of any cut is 2.2 pC/N in size, with the field along a, and the shear in the plane normal to the field. The crystal isn't polar, so an equal pressure on all sides gives no polarisation.", "The remaining notes are on the crystal's structure and ground state.", "Without spin–orbit coupling, a narrow gap in r²SCAN of a compound of Sb, Te, Hg or Tl can be too wide as well as too narrow."]}, "run_times": {"this_property": ["r²SCAN DFPT Γ-point phonons, permittivity and Born charges with their ground state (11 atoms, 5×5×5 k-mesh, further k-points of its own for the field's response): 69 s on 16 vCPUs (AMD EPYC).", "r²SCAN single point with Berry-phase polarisation (11 atoms, 8×8×8 k-mesh): 66 s on 4 vCPUs (AMD EPYC).", "r²SCAN single point with Berry-phase polarisation, 4 runs (11 atoms, 8×8×8 k-mesh): 24 to 34 s each on 16 vCPUs (AMD EPYC), summing to 1.9 min.", "Together these used 53 vCPU-minutes."]}}